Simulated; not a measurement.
{"formula": "LiAu6In", "space_group": "P-6m2", "property": "orbital make-up of the electronic states", "method": {"name": "r²SCAN, with Löwdin's projections of the states", "program": "our DFT code", "known_error": "In our tests on 61 crystals, our DFT code and VASP agreed within 0.05 eV on a centre and 1 point on a share nine times in ten, but another choice of orbitals often changes a share by 10 to 60% of itself, and typically moves a centre by 0.1 eV, or by 0.3 for an early metal's d and 0.7 for a metal's p."}, "notes": ["Our DFT code projects the states on free atoms' orbitals, made orthogonal by Löwdin's method, and our own script averages over energy, so counts and shares are approximate.", "A shell's centre is the mean energy of the middle 80% of its filled states, over all its element's atoms, and its marks are the means around their 10% and 90% points. Its count includes its share of the bonds, so a formally empty shell has one too.", "Energies are from the Fermi level, and states are counted down to −12 eV, or −17 for In 5s and In 5p. A shell may have gaps between its marks, so its centre is a mean and needn't be a level. Weight in a distant band can pull a mark far out, and the centre too.", "Densities of states are of both spins, and are converged to about 5%, except beside narrow peaks and in dips. Those at the Fermi level are averaged over about 0.1 eV, so beside a steep edge they take in its tail.", "These states are calculated without spin–orbit coupling, which would split Au 5d and In 5p."], "caution": "Some of these results are doubtful; see the notes after them.", "values": {"filled_shells": {"Au 5d": {"electrons_per_atom": 9.7, "centre_eV": -4.54, "lower_mark_eV": -6.2, "upper_mark_eV": -2.8}, "In 5s": {"electrons_per_atom": 1.3, "centre_eV": -6.64, "lower_mark_eV": -9.3, "upper_mark_eV": -1.4}, "In 5p": {"electrons_per_atom": 2.6, "centre_eV": -4.27, "lower_mark_eV": -7.4, "upper_mark_eV": -0.5}}, "states_at_the_fermi_level_per_eV_per_atom": 0.26, "mean_states_per_eV_per_atom_in_ranges_from_the_fermi_level": {"−1.5 to 0 eV": 0.26, "−0.3 to 0 eV": 0.29, "0 to 0.3 eV": 0.23, "0 to 1.5 eV": 0.28}, "shares_at_the_fermi_level_percent": {"Au 5d": 24, "In 5p": 17, "In 5s": 5, "the rest": 55}, "states_at_the_fermi_level_per_eV_per_atom_of_its_element": {"Au 5d": 0.082, "In 5s": 0.1, "In 5p": 0.35}}, "structure": {"cell": {"a": 5.805, "c": 4.787}, "sites": [["Li", "1a", 0, 0, 0], ["Au", "3j", 0.5008, 0.4992, 0], ["Au", "3k", 0.8361, 0.1639, 0.5], ["In", "1d", "1/3", "2/3", 0.5]], "relaxed_in": "r²SCAN", "starting_structure": "a calculated one from the Alexandria database"}, "ground_state": {"method": "r²SCAN", "program": "our DFT code", "energy_above_hull_meV_per_atom": 5, "magnetic_order": "none"}, "notes_on_the_results": {"notes": ["Within 1.5 eV of the Fermi level the density of states, per eV and atom and averaged over about 0.1 eV, is highest (0.35) at −0.60 eV. Within 1.5 eV of the Fermi level it is lowest (0.20) at −1.15 eV.", "The rest of the states lies in shells that aren't named, such as most elements' outer s, or in no orbital, as between the atoms. At the Fermi level it is so large that the named shells are a poor description. Most metals' empty p shells aren't projected on, so their neighbours' counts and shares take in part of that weight."]}, "run_times": {"this_property": ["Our DFT code, r²SCAN single point with density of states (8 atoms, 392 k-points, 2,366-point k-mesh for the density of states): 97 s on 4 vCPUs (Intel Xeon)."]}}